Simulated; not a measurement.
{"material": "amorphous Al₅₉B₃₆Si₅ oxide", "family": "silicate glasses and oxynitrides", "design": {"base": "Al", "second": "Si", "second_percent": 5, "third": "B", "third_percent": 36, "fourth": null, "fourth_percent": 0, "nitrogen": 0}, "nominal_atomic_percent": {"Al": 23.37, "B": 14.26, "O": 60.4, "Si": 1.98}, "method": "One cell of this glass, which learned potentials quenched from the melt and DFT then relaxed. One cell's values scatter about the glass's. Springs kept the hot anions from pairing. So fast a quench leaves more disorder than a real glass has, and the composition may really crystallise or unmix. VASP then calculated the cells in r²SCAN+rVV10 at one k-point, without spin. A cell counts as relaxed if no force is over 0.15 eV/Å. A learned potential proposes how the ions follow a strain or a field, and directions in which it slides are pinned. That can leave one cell's modulus a fifth too high. The moduli are Voigt's averages, an upper bound. Neighbours are counted within 1.32 times the cation's usual distance to its three nearest anions, and their means are over the cations. The mean bond length averages each kind of bond's median. The formation energy is from the elements' crystals and molecules, whose runs had their own cutoff and k-meshes, with no correction. The electrons' responses are plain r²SCAN's. The spectrum is of independent electrons on a finer mesh, with the empty bands raised by HSE06's shift. Tauc's line is fitted where α is 30,000 to 200,000 per cm, and no gap is given where it ends well below the cells' lowest transitions. The index is at 633 nm, from ε∞ in a finite field, with that spectrum's dispersion.", "check_against_measurements": {"summary": "Against measurements on dense films and bulk glasses of oxides and oxynitrides, this method's mean error, and its root-mean-square error in a change, were: density 1% low and 5% (45 cases); Young's modulus 18% low and 21% (29 cases); index 1% high and 3% (34 cases); dielectric constant κ 3% low and 37% (76 cases); Tauc gap 13% low and 23% (31 cases, and 1 with no value). Over amorphous materials of all sorts, they were 1% high and 2% for 50 bond lengths, and 1% high and 13% for 53 coordination numbers. No formation energy or thermal conductivity was compared.", "properties": {"density": {"bar": "met", "least_change_taken_as_resolved": "12%"}, "Young's modulus": {"bar": "missed, with an error in a change of 21% (23% among films), against a bar of 11% and 64% for predicting no change", "least_change_taken_as_resolved": "26%"}, "refractive index": {"bar": "missed, with an error in a change of 4.1% among films, against a bar of 3.5% and 19% for predicting no change", "least_change_taken_as_resolved": "7%"}, "dielectric constant κ": {"bar": "missed, with an error in a change of 37% (45% among films), against a bar of 15% and 90% for predicting no change", "least_change_taken_as_resolved": "57%"}, "Tauc gap": {"bar": "missed, with an error in a change of 23%, against a bar of 9% and 39% for predicting no change", "least_change_taken_as_resolved": "26%"}, "mean bond length": {"bar": "missed, with an error in a change of 2.7% among films, against a bar of 2% and 22% for predicting no change", "least_change_taken_as_resolved": "4%"}, "mean coordination number": {"bar": "missed, with an error in a change of 13% (15% among films), against a bar of 10% and 69% for predicting no change", "least_change_taken_as_resolved": "17%"}}}, "atoms_in_the_cell": {"Al": 24, "B": 14, "O": 61, "Si": 2}, "density_g_per_cm3": 2.659, "youngs_modulus_gpa": 109.498, "mean_coordination": 4.05, "mean_bond_length_angstrom": 1.69, "formation_energy_ev_per_atom": -2.936, "bulk_modulus_gpa": 76.625, "shear_modulus_gpa": 43.389, "failures": [], "structure_from_the_learned_potential": {"cubic_cell_side_angstrom": 10.465, "positions_angstrom": {"Al": [[0.674, 1.817, 9.803], [4.132, 9.489, 1.229], [8.522, 2.003, 9.161], [2.808, 8.016, 5.215], [9.939, 1.762, 1.692], [3.348, 7.682, 8.076], [6.175, 1.629, 4.901], [9.82, 9.836, 3.08], [4.89, 1.972, 2.39], [0.338, 3.972, 5.238], [2.819, 6.651, 0.501], [8.405, 7.463, 7.062], [9.703, 4.795, 3.014], [4.543, 4.621, 1.564], [5.818, 9.55, 6.321], [2.186, 1.104, 3.111], [7.777, 5.278, 5.566], [8.078, 5.329, 8.944], [1.653, 3.874, 1.928], [6.354, 3.531, 10.349], [7.825, 7.932, 4.01], [2.832, 4.997, 6.382], [5.081, 6.922, 3.093], [0.509, 4.31, 8.325]], "B": [[4.907, 9.378, 9.016], [9.068, 7.43, 2.034], [1.942, 8.968, 2.045], [5.432, 4.199, 4.207], [7.582, 8.132, 9.701], [5.735, 0.839, 10.245], [8.405, 1.997, 3.35], [7.89, 9.987, 8.176], [6.215, 6.548, 0.473], [2.161, 10.312, 8.214], [3.134, 0.203, 5.912], [5.724, 9.7, 3.474], [10.392, 8.56, 5.542], [2.207, 2.426, 5.373]], "O": [[0.906, 4.214, 3.541], [2.043, 4.132, 9.184], [8.294, 5.425, 7.222], [3.793, 9.504, 5.606], [8.542, 8.652, 2.403], [0.48, 0.886, 2.954], [4.604, 4.037, 10.078], [10.239, 2.744, 8.577], [3.112, 2.457, 2.43], [0.976, 2.536, 0.957], [6.771, 6.82, 3.158], [0.663, 8.838, 2.276], [2.837, 5.064, 1.363], [9.226, 7.106, 0.711], [4.794, 5.026, 3.309], [9.404, 9.06, 4.654], [7.704, 7.044, 5.517], [7.791, 2.103, 4.512], [4.907, 0.696, 0.899], [2.834, 1.161, 4.867], [5.753, 3.304, 1.573], [5.222, 2.844, 4.04], [7.923, 9.42, 9.462], [7.723, 3.607, 9.192], [7.436, 9.141, 7.139], [9.01, 3.066, 2.605], [6.841, 5.431, 10.434], [8.611, 0.803, 2.661], [6.402, 9.163, 4.561], [3.636, 7.277, 3.948], [2.93, 3.555, 5.371], [2.738, 10.148, 2.247], [4.197, 8.867, 10.032], [5.542, 0.101, 9.101], [7.973, 7.169, 8.809], [4.922, 8.66, 7.817], [6.644, 7.808, 0.195], [5.229, 8.899, 2.5], [5.563, 0.602, 3.436], [4.058, 4.539, 7.521], [8.255, 0.775, 7.971], [10.027, 7.966, 6.696], [6.716, 1.754, 10.195], [1.714, 0.571, 9.267], [2.856, 8.098, 1.475], [1.239, 6.836, 10.327], [2.213, 8.968, 8.176], [9.321, 6.546, 3.044], [9.215, 4.591, 4.782], [5.667, 0.795, 6.271], [2.997, 6.804, 6.551], [1.014, 4.814, 6.687], [9.872, 5.341, 9.326], [0.09, 4.931, 1.37], [5.003, 6.376, 1.18], [3.547, 6.346, 9.309], [2.642, 0.585, 7.107], [6.243, 4.59, 5.194], [0.882, 2.336, 5.528], [9.522, 1.316, 0.035], [1.223, 8.693, 5.127]], "Si": [[10.391, 6.08, 0.239], [3.563, 4.67, 9.01]]}}, "structure_relaxed_by_dft": {"cubic_cell_side_angstrom": 10.457, "positions_angstrom": {"Al": [[0.681, 1.822, 9.803], [4.122, 9.48, 1.23], [8.524, 2.006, 9.154], [2.81, 8.007, 5.212], [9.925, 1.766, 1.694], [3.338, 7.67, 8.072], [6.159, 1.631, 4.914], [9.804, 9.834, 3.076], [4.895, 1.966, 2.395], [0.338, 3.976, 5.232], [2.846, 6.651, 0.49], [8.386, 7.448, 7.06], [9.691, 4.8, 3.008], [4.532, 4.602, 1.559], [5.815, 9.543, 6.326], [2.184, 1.115, 3.089], [7.765, 5.266, 5.562], [8.077, 5.327, 8.946], [1.641, 3.895, 1.916], [6.362, 3.527, 10.35], [7.819, 7.921, 4.003], [2.837, 4.995, 6.366], [5.068, 6.911, 3.08], [0.512, 4.306, 8.317]], "B": [[4.907, 9.357, 9.014], [9.055, 7.438, 2.02], [1.927, 8.958, 2.042], [5.422, 4.2, 4.205], [7.596, 8.128, 9.708], [5.745, 0.832, 10.246], [8.385, 2.004, 3.359], [7.897, 9.983, 8.173], [6.215, 6.55, 0.485], [2.17, 10.313, 8.215], [3.139, 0.207, 5.901], [5.713, 9.685, 3.482], [10.384, 8.546, 5.545], [2.193, 2.42, 5.366]], "O": [[0.9, 4.213, 3.533], [2.043, 4.132, 9.179], [8.27, 5.415, 7.22], [3.793, 9.495, 5.589], [8.525, 8.658, 2.396], [0.476, 0.887, 2.951], [4.613, 4.027, 10.069], [10.235, 2.743, 8.572], [3.121, 2.462, 2.418], [0.973, 2.543, 0.966], [6.761, 6.815, 3.137], [0.645, 8.833, 2.273], [2.834, 5.062, 1.346], [9.233, 7.124, 0.692], [4.785, 5.021, 3.297], [9.395, 9.048, 4.65], [7.7, 7.032, 5.507], [7.775, 2.109, 4.526], [4.909, 0.691, 0.906], [2.816, 1.154, 4.849], [5.759, 3.3, 1.579], [5.219, 2.841, 4.038], [7.954, 9.412, 9.462], [7.729, 3.606, 9.197], [7.427, 9.129, 7.142], [8.99, 3.078, 2.598], [6.845, 5.429, 10.44], [8.598, 0.81, 2.67], [6.395, 9.147, 4.569], [3.629, 7.251, 3.95], [2.913, 3.556, 5.349], [2.728, 10.146, 2.237], [4.192, 8.85, 10.032], [5.554, 0.085, 9.104], [7.96, 7.16, 8.807], [4.915, 8.644, 7.808], [6.647, 7.812, 0.209], [5.21, 8.884, 2.507], [5.559, 0.599, 3.444], [4.055, 4.507, 7.501], [8.255, 0.782, 7.959], [10.012, 7.952, 6.702], [6.728, 1.748, 10.2], [1.733, 0.585, 9.273], [2.848, 8.086, 1.485], [1.265, 6.842, 10.3], [2.216, 8.966, 8.171], [9.3, 6.547, 3.03], [9.208, 4.591, 4.777], [5.641, 0.796, 6.281], [2.998, 6.795, 6.548], [1.018, 4.813, 6.681], [9.87, 5.343, 9.314], [0.093, 4.948, 1.363], [4.988, 6.371, 1.176], [3.566, 6.33, 9.291], [2.655, 0.594, 7.1], [6.221, 4.6, 5.201], [0.863, 2.333, 5.529], [9.517, 1.322, 0.037], [1.226, 8.679, 5.131]], "Si": [[10.402, 6.095, 0.219], [3.569, 4.653, 8.994]]}}, "run_times": ["melt and quench on the learned potential PET-MAD-S 1.6 (with VASP's single points, to correct its pressure), 6 runs (101 atoms): 4,392 to 6,359 s each on 4 vCPUs (AMD EPYC, Intel Xeon).", "r²SCAN+rVV10 relaxation in VASP, 6 runs (101 atoms): 301 to 539 s each on 16 vCPUs (AMD EPYC).", "r²SCAN response to a field in VASP, 4 runs (101 atoms): 494 to 2,013 s each on 16 vCPUs (AMD EPYC, Intel Xeon).", "r²SCAN+rVV10 force constants in VASP, 4 runs (101 atoms): 477 to 729 s each on 16 vCPUs (AMD EPYC, Intel Xeon).", "r²SCAN+rVV10 elastic constants in VASP, 5 runs (101 atoms): 563 to 882 s each on 16 vCPUs (AMD EPYC, Intel Xeon).", "HSE06 levels in VASP, 4 runs (101 atoms): 76 to 131 s each on 16 vCPUs (AMD EPYC, Intel Xeon).", "r²SCAN optical spectrum in VASP, 4 runs (101 atoms): 408 to 486 s each on 16 vCPUs (AMD EPYC).", "r²SCAN+rVV10 elastic constants in VASP, with no result: 688 s on 16 vCPUs (Intel Xeon)."]}